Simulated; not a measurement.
{"formula": "Rb2PbTeS", "space_group": "P2_1/m", "property": "band gap", "method": {"name": "HSE06, without phonons or spin–orbit coupling, but for the values that name the coupling", "program": "dft", "known_error": "In our tests on 56 compounds of Tl, Pb or Bi, HSE06 without spin–orbit coupling missed the measured gap by 0.5 eV on average, and was usually too wide."}, "notes": ["HSE06's band edges were sought on its k-mesh, at points where the ground state's bands lie at or near their edges, and where its own levels pointed to a narrower gap. So a place that symmetry doesn't fix is usually taken from those bands, and is only rough.", "The change that spin–orbit coupling makes to the gap is from HSE06 made self-consistent with it.", "In our tests on 16 gaps under 4 eV, HSE06 with the coupling was 0.2 eV narrower than measured on average, and it can be 1 eV narrower in an ionic crystal.", "Coordinates of k are in the reciprocal axes of the conventional cell."], "structure": {"cell": {"a": 9.295, "b": 4.585, "c": 10.02, "beta": 103.94}, "sites": [["Rb", "2e", 0.1351, 0.25, 0.3955], ["Rb", "2e", 0.2856, 0.25, 0.8902], ["Pb", "2e", 0.5129, 0.25, 0.3711], ["Te", "2e", 0.6518, 0.25, 0.8122], ["S", "2e", 0.781, 0.25, 0.3506]], "relaxed_in": "r²SCAN+rVV10", "starting_structure": "a calculated one from the Alexandria database"}, "values": {"band_gap_eV": 1.68, "gap_type": "indirect", "valence_top_at": "near k = (0.46, 0.12, 0.05)", "conduction_bottom_at": "near k = (0.23, 0, −0.34)", "least_direct_gap_eV": 1.94, "least_direct_gap_at": "Γ", "band_gap_with_spin_orbit_eV": 1.46, "least_direct_gap_with_spin_orbit_eV": 1.69}, "ground_state": {"method": "r²SCAN+rVV10", "program": "dft", "energy_above_hull_meV_per_atom": 17, "band_gap_eV": 1.41, "band_gap_with_spin_orbit_eV": 1.22, "magnetic_order": "none"}, "run_times": {"this_property": ["HSE06 single point with band energies (10 atoms, 48 k-points, bands at 5 k-points): 17 s on 32 vCPUs (Intel Xeon).", "HSE06 single point with band energies (10 atoms, 12 k-points, bands at 4 k-points): 14 s on 16 vCPUs (Intel Xeon).", "HSE06+SOC single point with band energies (10 atoms, 12 k-points, bands at 4 k-points): 81 s on 16 vCPUs (Intel Xeon).", "Together these used 34 vCPU-minutes."]}}